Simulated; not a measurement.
{"formula": "CuInTe2", "space_group": "P-4m2", "property": "piezoelectric response", "method": {"name": "r²SCAN+rVV10, from the Berry phases and stresses of strained cells, the Born charges and the vibrations at Γ, at 0 K, with the response to a field in r²SCAN", "program": "dft", "known_error": "In our tests of r²SCAN on three crystals like wurtzite, d₃₃ was 2 to 20% from the measured one, and a soft crystal's coefficients, or those whose electrons' and atoms' parts largely cancel, can be much further off."}, "notes": ["The coefficients are the independent ones of one domain, in Voigt's notation, with x along a and y in the plane of a and b. e is for a held strain, and d for a free crystal.", "The remaining notes are on the crystal's structure and ground state.", "The ground state's two gaps alone don't show whether spin–orbit coupling has inverted the bands.", "r²SCAN+rVV10 puts Cu's and Ag's filled d levels too high, so such a compound's gap is typically 0.6 to 1.1 eV too narrow, and can close.", "With spin–orbit coupling a gap in r²SCAN+rVV10 is usually too narrow, unless the bands are inverted, so it needn't be nearer the real one than the gap without."], "caution": "Some of these results are doubtful; see the notes after them.", "structure": {"cell": {"a": 4.39, "c": 6.194}, "sites": [["Cu", "1a", 0, 0, 0], ["In", "1c", 0.5, 0.5, 0.5], ["Te", "2g", 0, 0.5, 0.217]], "relaxed_in": "r²SCAN+rVV10", "starting_structure": "a calculated one from the Materials Project"}, "values": {"largest_longitudinal_e_C_per_m2": 0.05, "largest_longitudinal_d_pC_per_N": 0.8, "largest_shear_d_pC_per_N": 1.6, "size_of_hydrostatic_d_pC_per_N": 0.0, "largest_longitudinal_g_mV_m_per_N": 6.7, "largest_thickness_coupling_k2_percent": 0.0, "largest_shear_thickness_coupling_k2_percent": 0.1, "largest_clamped_film_e31f_C_per_m2": 0.05, "largest_harvesting_figure_GPa": 0.0, "e_C_per_m2": {"e15": -0.05, "e31": -0.03}, "d_pC_per_N": {"d15": -1.6, "d31": -0.6}, "elastic_constants_GPa": {"C11": 86.7, "C12": 26.4, "C13": 43.8, "C33": 71.5, "C44": 29.1, "C66": 13.0}}, "ground_state": {"method": "r²SCAN+rVV10", "program": "dft", "energy_above_hull_meV_per_atom": 0, "magnetic_order": "none"}, "notes_on_the_results": {"notes": ["The longitudinal e is largest in size along (x, y, z) = (0.82, 0.00, 0.58), at −0.05 C/m². Of that, +0.66 comes from the electrons with the atoms held, and −0.71 from the atoms' shifts, to which the vibration at 162 cm⁻¹ (49% Te and 43% In, by kinetic energy) gives −0.46.", "A plate's most nearly longitudinal thickness vibration has a coupling k² of under 0.1%, however the plate is cut. A shear thickness vibration's k² is up to 0.1%, with the normal along a. Its motion is along (x, y, z) = (0.00, 0.00, 1.00), with an e of 0.05 C/m² in size and a stiffness at zero field of 29.1 GPa. The static permittivity along that normal is 14.2.", "In a film that its substrate holds in the plane, the transverse coefficient e₃₁,f, which is the charge on its faces for a stretch in the plane, is up to 0.05 C/m² in size, with the film's normal along the lattice's [110]. The harvesting figure e₃₁,f²/ε is under 0.1 GPa.", "In size, the largest longitudinal d is 0.8 pC/N, along (x, y, z) = (0.82, 0.00, 0.58). The largest voltage coefficient g of a plate with electrodes on its faces, which is d over the free crystal's permittivity, both along its normal, is 6.7 mV m/N, along (x, y, z) = (0.81, 0.00, 0.58). The largest shear coefficient of any cut is 1.6 pC/N in size, with the field along a, and the shear in a plane that contains the field. The crystal isn't polar, so an equal pressure on all sides gives no polarisation.", "No total e here reaches 0.1 C/m², and two programs' values can differ by 0.02 C/m², so e and the figures that follow from it are rough.", "Spin–orbit coupling may invert the bands, and these values, which leave it out, could then be far off."]}, "run_times": {"this_property": ["r²SCAN+rVV10 finite-difference Γ-point phonons with their ground state (4 atoms, 288 k-points): 33 s on 16 vCPUs (AMD EPYC).", "r²SCAN DFPT permittivity and Born charges with their ground state (4 atoms, 288 k-points, 3,072-point k-mesh for the density and further k-points of its own for the field's response): 97 s on 4 vCPUs (AMD EPYC).", "r²SCAN+rVV10 single point with Berry-phase polarisation, 3 runs (4 atoms, 968 k-points): 44 to 62 s each on 4 vCPUs (AMD EPYC), summing to 2.7 min.", "r²SCAN+rVV10 single point with Berry-phase polarisation, 2 runs (4 atoms, 968 k-points): 29 to 38 s each on 16 vCPUs (AMD EPYC).", "Together these used 44 vCPU-minutes."]}}